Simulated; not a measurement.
{"formula": "Rb6AuI3Cl2", "space_group": "C2/m", "property": "electric field gradients and quadrupole couplings", "method": {"name": "r²SCAN+rVV10", "program": "dft", "known_error": "These runs use's own PAW data, which differ from the ground state's."}, "notes": ["The gradients are for atoms at rest. Vzz is the tensor's principal value of largest size. A coupling is the size of eQVzz/h, for the isotope's tabulated quadrupole moment Q (Stone, IAEA, INDC(NDS)-0833, 2021). A site's number counts its element's sites in the structure's order.", "Spin–orbit coupling is left out, which can move the gradients at and beside Au and I. In our tests it moved some heavy elements' by next to nothing, and Bi's in Bi₂Se₃ by over half.", "The remaining notes are on the crystal's structure and ground state.", "In our tests on compounds of Rh, Ir, Pd, Pt or Au with oxygen or a halogen, the gap in r²SCAN+rVV10 was typically 30 to 50% narrower than HSE06's, which may itself be too wide.", "With spin–orbit coupling a gap in r²SCAN+rVV10 is usually too narrow, so it needn't be nearer the real one than the gap without."], "structure": {"cell": {"a": 21.471, "b": 4.922, "c": 9.872, "beta": 103.16}, "sites": [["Rb", "4i", 0.1646, 0, 0.1044], ["Rb", "4i", 0.173, 0, 0.5683], ["Rb", "4i", 0.491, 0, 0.7561], ["Au", "2a", 0, 0, 0], ["I", "2c", 0, 0, 0.5], ["I", "4i", 0.336, 0, 0.1663], ["Cl", "4i", 0.3315, 0, 0.6631]], "relaxed_in": "r²SCAN+rVV10", "starting_structure": "a calculated one from the Alexandria database"}, "values": {"sites": {"Rb1": {"Vzz_1e21_V_per_m2": 0.55, "asymmetry": 0.44, "isotope": "87Rb", "quadrupole_coupling_size_MHz": 1.76, "highest_NQR_line_MHz": 0.909}, "Rb2": {"Vzz_1e21_V_per_m2": 0.25, "asymmetry": 0.32, "isotope": "87Rb", "quadrupole_coupling_size_MHz": 0.799, "highest_NQR_line_MHz": 0.406}, "Rb3": {"Vzz_1e21_V_per_m2": -0.46, "asymmetry": 0.14, "isotope": "87Rb", "quadrupole_coupling_size_MHz": 1.49, "highest_NQR_line_MHz": 0.745}, "Au": {"Vzz_1e21_V_per_m2": -2.9, "asymmetry": 0.55, "Vzz_axis": "at 61° to its shortest bond (to Rb)", "isotope": "197Au", "quadrupole_coupling_size_MHz": 38.4, "highest_NQR_line_MHz": 20.1}, "I1": {"Vzz_1e21_V_per_m2": 4.22, "asymmetry": 0.13, "isotope": "127I", "quadrupole_coupling_size_MHz": 70.1, "highest_NQR_line_MHz": 21.0}, "I2": {"Vzz_1e21_V_per_m2": 3.7, "asymmetry": 0.13, "isotope": "127I", "quadrupole_coupling_size_MHz": 61.5, "highest_NQR_line_MHz": 18.4}, "Cl": {"Vzz_1e21_V_per_m2": -0.73, "asymmetry": 0.38, "isotope": "35Cl", "quadrupole_coupling_size_MHz": 1.45, "highest_NQR_line_MHz": 0.741}}}, "ground_state": {"method": "r²SCAN+rVV10", "program": "dft", "energy_above_hull_meV_per_atom": 34, "magnetic_order": "none"}, "notes_on_the_results": {"notes": ["By Löwdin's projections in the DFT code, Au's d orbitals hold 9.96 electrons, and dxy + dx²−y² − (dxz + dyz)/2 − dz² is 0.00, with z along the axis of Vzz. These counts move charge from anions to cations, so they compare only between sites with like neighbours, and to about 0.03 electron. A positive imbalance makes Vzz more positive, but uneven p orbitals, which aren't counted, often outweigh it.", "The gradient at Au is less sure than the known error says. Those of linear gold(I) were 11 to 38% too small, and those of square-planar gold(III) up to 1.9 mm/s off, most of all where the measured one is near zero."]}, "run_times": {"this_property": ["r²SCAN+rVV10 single point with electric field gradients (12 atoms, 96 k-points): 30 s on 4 vCPUs (Intel Xeon).", "r²SCAN+rVV10 single point (12 atoms, 96 k-points): 41 s on 16 vCPUs (Intel Xeon).", "Together these used 13 vCPU-minutes."]}}